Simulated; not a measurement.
{"material": "amorphous Sb₃₅Ge₂₅Se₄₀", "family": "infrared chalcogenide glasses", "design": {"base": "Se", "second": "Ge", "second_percent": 25, "third": "Sb", "third_percent": 35, "fourth": null, "fourth_percent": 0}, "nominal_atomic_percent": {"Ge": 25.0, "Sb": 35.0, "Se": 40.0}, "method": "One cell of this glass, which learned potentials quenched from the melt and DFT then relaxed. One cell's values scatter about the glass's. The melts were cooled under a load, which was chosen to bring six trial glasses near their measured densities. So fast a quench leaves more disorder than a real glass has, and the composition may really crystallise or unmix. VASP then calculated the cells in r²SCAN+rVV10 at one k-point, without spin. A cell counts as relaxed if no force is over 0.15 eV/Å. A learned potential proposes how the ions follow a strain or a field, and directions in which it slides are pinned. That can leave one cell's modulus a fifth too high. The moduli are Voigt's averages, an upper bound. Neighbours are counted within 0.4 Å of the sum of their covalent radii but not across four-membered rings, and their means are over the atoms. The mean bond length averages each kind of bond's median. The formation energy is from the elements' crystals and molecules, whose runs had their own cutoff and k-meshes, with no correction. The electrons' responses are plain r²SCAN's. The spectrum is of independent electrons on a finer mesh, with the empty bands raised by HSE06's shift. Tauc's line is fitted where α is 100,000 to 400,000 per cm. The index is at 1550 nm, from that spectrum alone. The index leaves out the defects' absorption, below the Tauc gap or under 0.25 eV in r²SCAN. A nearly gapless cell's index can be a fifth from the others'.", "check_against_measurements": {"summary": "Against measurements on chalcogenide films and glasses, this method's mean error, and its root-mean-square error in a change, were: density 3% low and 4% (32 cases, and 1 with no value); Young's modulus 14% low and 20% (32 cases); index 7% high and 11% (18 cases); dielectric constant κ 4% high and 24% (8 cases, and 2 with no value); Tauc gap 22% low and 29% (27 cases). Over amorphous materials of all sorts, they were 1% high and 2% for 50 bond lengths, and 1% high and 13% for 53 coordination numbers. Between like materials the Tauc gap did no better than predicting no change. There were too few cases to judge dielectric constant κ. No formation energy or thermal conductivity was compared.", "properties": {"density": {"bar": "met", "least_change_taken_as_resolved": "10%"}, "Young's modulus": {"bar": "missed, with an error in a change of 20%, against a bar of 13% and 44% for predicting no change", "least_change_taken_as_resolved": "22%"}, "refractive index": {"bar": "missed, with an error in a change of 11%, against a bar of 3.5% and 22% for predicting no change", "least_change_taken_as_resolved": "13%"}, "mean bond length": {"bar": "missed, with an error in a change of 2.7% among films, against a bar of 2% and 22% for predicting no change", "least_change_taken_as_resolved": "4%"}, "mean coordination number": {"bar": "missed, with an error in a change of 13% (15% among films), against a bar of 10% and 69% for predicting no change", "least_change_taken_as_resolved": "17%"}}, "failed": {"Tauc gap, between like materials": "an error in a change of 29%, against a bar of 9% and 24% for predicting no change"}}, "atoms_in_the_cell": {"Ge": 24, "Sb": 34, "Se": 39}, "density_g_per_cm3": 5.287, "youngs_modulus_gpa": 30.169, "mean_coordination": 2.866, "mean_bond_length_angstrom": 2.605, "formation_energy_ev_per_atom": -0.075, "refractive_index": 4.172, "tauc_gap_ev": 0.65, "bulk_modulus_gpa": 20.226, "shear_modulus_gpa": 12.054, "hse06_gap_between_levels_at_gamma_ev": 0.871, "failures": ["It gave no response to a field. The electrons didn't reach self-consistency."], "structure_from_the_learned_potential": {"cubic_cell_side_angstrom": 14.121, "positions_angstrom": {"Ge": [[4.955, 6.974, 4.525], [9.492, 6.091, 0.956], [7.45, 4.998, 1.797], [13.335, 1.232, 9.936], [0.117, 1.085, 6.431], [12.963, 9.94, 8.486], [11.938, 1.933, 6.622], [7.34, 13.532, 4.231], [5.012, 1.126, 0.968], [9.836, 4.022, 11.977], [5.076, 0.851, 11.362], [6.726, 10.095, 4.02], [8.475, 1.191, 1.77], [5.982, 6.915, 2.271], [8.947, 10.729, 7.066], [2.099, 2.696, 2.069], [9.682, 11.422, 10.224], [7.581, 12.593, 9.716], [4.292, 12.301, 6.268], [12.406, 7.248, 3.091], [4.76, 1.567, 7.736], [7.863, 8.851, 8.404], [2.465, 6.09, 2.292], [1.123, 11.054, 8.168]], "Sb": [[10.148, 8.448, 13.896], [6.097, 9.02, 12.1], [13.498, 9.45, 11.087], [1.475, 7.581, 10.43], [0.78, 6.867, 6.451], [0.548, 13.507, 4.422], [12.267, 7.122, 12.385], [6.15, 5.434, 10.27], [11.5, 7.983, 7.422], [13.018, 5.715, 8.338], [0.836, 9.952, 1.946], [0.15, 4.512, 4.606], [10.535, 2.438, 2.898], [11.501, 12.234, 1.567], [5.493, 11.669, 11.104], [7.464, 1.81, 7.665], [5.745, 4.953, 6.147], [14.034, 5.859, 1.269], [8.625, 4.286, 4.103], [5.354, 9.38, 9.363], [10.82, 0.193, 12.296], [8.127, 6.468, 6.947], [11.744, 4.493, 6.019], [11.977, 12.457, 4.469], [2.828, 12.601, 13.904], [8.382, 4.31, 8.884], [3.199, 8.889, 12.647], [0.715, 1.685, 13.204], [2.94, 3.298, 8.774], [11.208, 11.939, 8.079], [10.248, 0.551, 5.121], [6.156, 3.664, 13.946], [13.162, 8.748, 5.195], [2.441, 8.688, 7.987]], "Se": [[7.865, 0.858, 10.074], [9.005, 10.519, 4.68], [9.311, 9.06, 10.348], [11.272, 1.754, 8.9], [7.688, 5.422, 12.504], [7.953, 1.744, 13.636], [4.583, 3.421, 10.98], [13.98, 11.924, 0.62], [4.133, 0.595, 5.654], [6.465, 1.55, 3.089], [11.466, 9.153, 1.917], [4.354, 13.878, 9.204], [10.648, 5.994, 10.706], [5.432, 13.003, 0.093], [7.335, 12.513, 7.333], [3.447, 4.152, 3.373], [13.952, 2.518, 2.749], [2.495, 11.182, 11.675], [1.585, 2.936, 6.077], [10.044, 6.461, 3.356], [3.299, 10.337, 1.258], [0.454, 8.101, 0.082], [8.492, 12.957, 2.043], [2.287, 3.617, 14.01], [10.047, 11.848, 12.559], [6.958, 9.074, 1.883], [5.294, 12.023, 3.82], [0.907, 0.335, 8.529], [11.687, 0.568, 0.611], [13.091, 13.466, 11.335], [1.707, 11.507, 5.706], [13.844, 3.137, 11.27], [2.731, 7.742, 4.021], [2.483, 0.511, 11.745], [2.967, 0.526, 2.206], [4.229, 6.601, 0.665], [5.705, 8.876, 5.757], [3.943, 5.572, 7.934], [10.933, 4.377, 0.161]]}}, "structure_relaxed_by_dft": {"cubic_cell_side_angstrom": 14.119, "positions_angstrom": {"Ge": [[4.908, 7.001, 4.495], [9.535, 5.991, 0.868], [7.471, 5.014, 1.825], [13.299, 1.356, 9.915], [0.139, 1.192, 6.358], [13.041, 9.952, 8.476], [11.951, 2.042, 6.534], [7.237, 13.616, 4.377], [4.986, 1.063, 0.963], [9.72, 3.944, 11.928], [5.102, 0.774, 11.367], [6.718, 10.117, 4.035], [8.408, 1.242, 1.822], [6.014, 6.96, 2.26], [9.002, 10.795, 7.064], [2.089, 2.62, 2.123], [9.808, 11.517, 10.256], [7.664, 12.64, 9.821], [4.234, 12.221, 6.238], [12.458, 7.103, 3.073], [4.714, 1.509, 7.724], [7.901, 8.929, 8.393], [2.509, 6.029, 2.149], [1.192, 11.09, 8.133]], "Sb": [[10.284, 8.299, 13.771], [6.114, 9.014, 12.04], [13.507, 9.411, 11.103], [1.548, 7.593, 10.405], [0.781, 6.897, 6.497], [0.549, 13.573, 4.357], [12.371, 6.927, 12.273], [5.981, 5.477, 10.307], [11.469, 7.978, 7.532], [13.059, 5.716, 8.41], [0.764, 9.821, 1.951], [0.277, 4.714, 4.59], [10.551, 2.431, 2.872], [11.407, 12.12, 1.652], [5.56, 11.713, 11.196], [7.424, 1.837, 7.681], [5.724, 4.964, 6.103], [14.036, 5.718, 1.139], [8.728, 4.329, 4.121], [5.389, 9.503, 9.307], [10.814, 0.17, 12.417], [8.094, 6.522, 6.884], [11.864, 4.634, 6.001], [11.985, 12.493, 4.56], [2.76, 12.536, 13.957], [8.255, 4.425, 8.864], [3.185, 8.876, 12.569], [0.692, 1.641, 13.159], [2.906, 3.238, 8.763], [11.291, 11.987, 8.052], [10.223, 0.596, 5.119], [6.077, 3.708, 14.014], [13.053, 8.678, 5.223], [2.527, 8.718, 7.975]], "Se": [[7.792, 0.961, 10.129], [9.008, 10.505, 4.669], [9.355, 9.143, 10.346], [11.268, 1.891, 8.831], [7.592, 5.389, 12.54], [7.864, 1.719, 13.676], [4.567, 3.365, 10.996], [13.878, 11.819, 0.685], [4.089, 0.543, 5.633], [6.418, 1.605, 3.161], [11.503, 9.007, 1.85], [4.361, 13.842, 9.208], [10.525, 5.954, 10.693], [5.377, 12.905, 0.169], [7.404, 12.588, 7.426], [3.526, 4.14, 3.287], [13.956, 2.474, 2.812], [2.451, 11.206, 11.665], [1.66, 3.035, 6.053], [10.031, 6.51, 3.284], [3.203, 10.368, 1.34], [0.488, 7.988, 0.003], [8.509, 13.031, 2.22], [2.287, 3.536, 14.041], [10.242, 11.766, 12.635], [6.913, 9.15, 1.857], [5.265, 12.017, 3.825], [0.823, 0.394, 8.48], [11.73, 0.44, 0.734], [13.074, 13.568, 11.326], [1.715, 11.498, 5.611], [13.781, 3.22, 11.314], [2.69, 7.687, 3.893], [2.448, 0.524, 11.673], [2.971, 0.455, 2.254], [4.343, 6.577, 0.562], [5.665, 8.894, 5.761], [3.99, 5.52, 7.965], [10.925, 4.22, 0.081]]}}, "run_times": ["melt and quench on a learned NEP in LAMMPS, and an anneal on PET-MAD-S 1.6, 6 runs (97 to 103 atoms): 1,069 to 1,158 s each on 4 vCPUs (AMD EPYC).", "r²SCAN+rVV10 relaxation in VASP, 6 runs (97 to 103 atoms): 406 to 969 s each on 16 vCPUs (AMD EPYC, Intel Xeon).", "r²SCAN response to a field in VASP, with no result, 2 runs: 145 to 5,416 s each on 16 vCPUs (Intel Xeon).", "r²SCAN+rVV10 elastic constants in VASP, 6 runs (97 to 103 atoms): 554 to 1,429 s each on 16 vCPUs (AMD EPYC, Intel Xeon).", "HSE06 levels in VASP, 4 runs (97 to 103 atoms): 136 to 205 s each on 16 vCPUs (AMD EPYC, Intel Xeon).", "r²SCAN optical spectrum in VASP, 4 runs (97 to 103 atoms): 341 to 523 s each on 16 vCPUs (AMD EPYC, Intel Xeon).", "r²SCAN response to a field in VASP, 2 runs (103 atoms): 1,503 to 2,005 s each on 16 vCPUs (AMD EPYC).", "r²SCAN+rVV10 force constants in VASP, 2 runs (103 atoms): 646 to 710 s each on 16 vCPUs (AMD EPYC)."]}